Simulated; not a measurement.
{"formula": "CaSb2F8", "space_group": "C2/m", "property": "band gap", "method": {"name": "HSE06, without phonons or spin–orbit coupling, but for the values that name the coupling", "program": "dft", "known_error": "In our tests on ten ionic halides to which it gave 4 to 6 eV, HSE06 was 1.1 to 2.6 eV narrower than the measured band gap."}, "notes": ["HSE06's band edges were sought on its k-mesh, at points where the ground state's bands lie at or near their edges, and where its own levels pointed to a narrower gap. So a place that symmetry doesn't fix is usually taken from those bands, and is only rough.", "The change that spin–orbit coupling makes to the gap is from HSE06 made self-consistent with it.", "Coordinates of k are in the reciprocal axes of the conventional cell."], "structure": {"cell": {"a": 9.615, "b": 7.192, "c": 5.158, "beta": 106.9}, "sites": [["Ca", "2a", 0, 0, 0], ["Sb", "4i", 0.3389, 0, 0.6805], ["F", "4i", 0.1377, 0, 0.7041], ["F", "4i", 0.3891, 0, 0.0806], ["F", "8j", 0.1554, 0.2121, 0.2395]], "relaxed_in": "r²SCAN+rVV10", "starting_structure": "a calculated one from the Alexandria database"}, "values": {"band_gap_eV": 5.82, "gap_type": "indirect", "valence_top_at": "near k = (0.11, 0, −0.17)", "conduction_bottom_at": "zone-boundary point k = (0, 0, 0.5)", "least_direct_gap_eV": 5.98, "least_direct_gap_at": "zone-boundary point k = (0, 0, 0.5)", "band_gap_with_spin_orbit_eV": 5.78, "least_direct_gap_with_spin_orbit_eV": 5.94}, "ground_state": {"method": "r²SCAN+rVV10", "program": "dft", "energy_above_hull_meV_per_atom": 23, "band_gap_eV": 4.97, "band_gap_with_spin_orbit_eV": 4.92, "magnetic_order": "none"}, "run_times": {"this_property": ["HSE06 single point with band energies, 2 runs (11 atoms): 8 s (30 k-points, bands at 2 k-points) and 17 s (36 k-points, bands at 6 k-points) on 16 vCPUs.", "HSE06+SOC single point with band energies (11 atoms, 30 k-points, bands at 2 k-points): 93 s on 16 vCPUs (AMD EPYC).", "Together these used 31 vCPU-minutes."]}}